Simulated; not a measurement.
{"formula": "BaZnSn", "space_group": "P-6m2", "property": "optical response and colour of a metal", "method": {"name": "r²SCAN", "program": "dft", "known_error": "In our tests on 21 metals, its reflectance near 633 nm missed the measured one by 4 percentage points in the median, but by 19 to 28 in copper, TiN and AuAl₂, and in an earlier test by 38 in VN."}, "notes": ["The spectrum is that of independent particles, without local fields or spin–orbit coupling. The free electrons' damping isn't calculated, but taken as 0.1 eV. The transitions between bands are smeared by 0.1 eV, and their lifetimes, which would smooth peaks and dips, are left out.", "A reflectance is a flat surface's at normal incidence, and the colour is that of its mirror reflection in daylight. They and ε are means over polarisations. The film is free-standing and has that mean ε, and the sunlight is AM1.5G. The sphere is far smaller than the wavelength, and a value for a range is a mean over photon energy. The dip is the lowest clear local minimum from 390 to 750 nm, and its place is only rough.", "The lowest plasmon is taken as the first energy at which ε₁ rises through zero with an ε₂ under 2, or under 5 if that zero is sharp. The strongest peak of energy loss can lie far higher. Over 8 eV ε₁ often grazes zero, so the plasmon can be many eV wide, and another zero could have counted. Its energy hasn't been tested against measurement."], "structure": {"cell": {"a": 4.656, "c": 5.064}, "sites": [["Ba", "1a", 0, 0, 0], ["Zn", "1d", "1/3", "2/3", 0.5], ["Sn", "1f", "2/3", "1/3", 0.5]], "relaxed_in": "r²SCAN", "starting_structure": "a calculated one from the Alexandria database"}, "values": {"unscreened_plasma_energy_of_free_electrons_eV": 1.57, "least_unscreened_plasma_energy_over_polarisations_eV": 0.87, "polarisation_of_plasmon_and_onset": "across c", "lowest_plasmon_eV": 10.02, "interband_onset_eV": null, "reflectance_percent": {"450 nm": 43, "550 nm": 32, "633 nm": 44, "650 nm": 48}, "permittivity_at_633_nm": {"ε1": -0.76, "ε2": 9.9}, "dip_in_reflectance": {"wavelength_nm": 550, "reflectance_percent": 32}, "interband_ε2": {"0.5 eV": 7.8, "0.75 eV": 3.0, "1 eV": 10, "1.25 eV": 28, "1.5 eV": 25, "2 eV": 9.1, "3 eV": 15, "5 eV": 6.9}, "plasmonic_quality_−ε1/ε2_at_633_nm": 0.08, "colour_CIELAB": {"L*": 66, "a*": 11, "b*": -9, "C*": 14}, "sunlight_absorbed_by_an_opaque_piece_percent": 55, "daylight_through_a_10_nm_film_percent": 44, "width_of_hyperbolic_range_eV": 0.0, "absorption_of_a_small_sphere_in_water_um2_per_um3": {"400 to 700 nm": 13, "700 to 1350 nm": 4.1}, "mean_interband_ε2_from_800_to_2500_nm": 15}, "ground_state": {"method": "r²SCAN", "program": "dft", "energy_above_hull_meV_per_atom": 13, "magnetic_order": "none"}, "notes_on_the_results": {"notes": ["The free electrons' plasma energy is 1.57 eV (1.8 across c and 0.9 along c). The plasmon is given for light polarised across c, where the crystal conducts best. That polarisation's ε₁ first rises through zero at 0.33 eV, but with an ε₂ of 23 that is too damped to count as a plasmon. The lowest zero that is sharp, or has little loss, is the plasmon at 10.02 eV.", "Up to 8 eV, the mean ε₂ of the transitions between bands has local peaks of 28 at 1.3 eV and 16 at 2.9 eV. For light polarised across c, the ε₂ of the transitions between bands is already over 1 at 0.3 eV, the lowest energy that is looked at, so no onset is given. A clear window, in which it stays under 1 just above the plasmon, is looked for only where the plasmon lies under 5 eV.", "At 633 nm, by axis, ε is −3.4 + 12i across c and 4.6 + 6.5i along c. Depending on the polarisation, it reflects 52% across c and 28% along c, a contrast of 23 points by the unrounded values.", "Between 0.5 and 5 eV, a small sphere of it in water absorbs with its most prominent peak at 2.03 eV, where its cross-section for each volume is 17 μm² per μm³ and ε is −0.92 + 10i for the polarisation that absorbs most. By 5 eV that cross-section has risen further, to 81. The sphere's plasmon needs ε₁ near −3.5 and a small ε₂.", "From 2.93 eV to 4.90 eV, ε₁ is negative for one polarisation and positive for another, and that is the widest of several such stretches. But to count as hyperbolic it has to be larger in size than ε₂ in both, and no such range is 0.05 eV wide. Within that stretch it comes nearest at 3.81 eV, where ε is −5.6 + 9.0i across c and 6.4 + 10i along c.", "The remaining notes are on the crystal's structure and ground state.", "The crystal lies 13 meV per atom above another structure of this formula, a measured one (COD 1527804) in space group P6_3/mmc."]}, "run_times": {"this_property": ["r²SCAN single point with independent-particle optics (3 atoms, 900 k-points, 51 bands, k·p interpolation between the k-points): 20 s on 4 vCPUs (AMD EPYC)."]}}